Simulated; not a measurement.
{"formula": "Ca2AgBiS4", "space_group": "Fmm2", "property": "point defect", "of": {"defect": "S vacancy", "site": ["S", "8d", 0.2394, 0, 0.7117]}, "method": {"name": "HSE06 supercell at one k-point, with the atoms held where r²SCAN left them after a search in PBEsol, and corrected for its size", "program": "VASP 6.6.1, with our DFT code for the band gap and the permittivities, and pydefect 0.10.1 for the correction", "known_error": "Seven anion vacancies' levels were 0.5 eV from measured ones on average."}, "notes": ["The remaining notes are on the crystal's structure and ground state.", "The ground state's two gaps alone don't show whether spin–orbit coupling has inverted the bands.", "r²SCAN puts Cu's and Ag's filled d levels too high, so such a compound's gap is typically 0.6 to 1.1 eV too narrow, and can close.", "With spin–orbit coupling a gap in r²SCAN is usually too narrow, unless the bands are inverted, so it needn't be nearer the real one than the gap without."], "caution": "Some of these results are doubtful; see the notes after them.", "structure": {"cell": {"a": 8.003, "b": 11.466, "c": 8.03}, "sites": [["Ag", "4a", 0, 0, 0], ["Ca", "8b", 0.25, 0.25, 0.2178], ["Bi", "4a", 0, 0, 0.4846], ["S", "8c", 0, 0.2459, 0.4687], ["S", "8d", 0.2394, 0, 0.7117]], "relaxed_in": "r²SCAN", "starting_structure": "a calculated one from the Alexandria database"}, "values": {"host_band_gap_eV": 1.31, "stable_charges": [2, 0], "further_charges_may_be_stable": true, "transition_levels": [{"charges": "+2/0", "above_valence_band_eV": 0.67, "below_conduction_band_eV": 0.64}]}, "ground_state": {"method": "r²SCAN", "program": "our DFT code", "energy_above_hull_meV_per_atom": 13, "magnetic_order": "none"}, "notes_on_the_results": {"notes": ["Charges from +2 to 0 were calculated, in a supercell of 48 atoms whose images lie 10.6 Å apart. There, at one mean-value k-point, away from Γ, VASP relaxed seven defect structures with PBEsol, and then, with r²SCAN, the best at each charge that the defect held. A relaxation stops, often at its first step in the second functional, once it is predicted to gain under 4 meV more in the first or 8 meV in the second, and that gain is counted. One that runs out of steps may have up to 50 meV left. The size correction (after Kumagai and Oba) uses a static permittivity of 26 to 71 by axis. Of two sites it is on the one that is lowest at a charge of +2, by 0.72 eV in PBEsol. Its other charges were started only there, and on another site its levels may differ.", "VASP then ran HSE06 on three of the defect's structures and on the perfect cell, with the atoms held. Those are the states that were stable in r²SCAN or might become so, and the hybrid hasn't tested any other charge. The valence-band top is the perfect cell's highest level, moved by r²SCAN's step from its k-point to the true top, and the gap of 1.3 eV is HSE06's by our DFT code. These values leave out spin–orbit coupling, which narrows the ground state's gap by 0.68 eV.", "As the Fermi level rises through the gap, the defect's charge goes from +2 to 0. (+2/0) lies 0.67 eV above the valence-band top and 0.64 eV below the conduction-band bottom. It takes more than one electron at once, but there the charge +1 lies 0.06 eV higher, so near that a negative U isn't shown. No negative state was found to be stable in the gap.", "Counting from the valence-band top, the study from r²SCAN's energies, in the same gap, has (+2/0) at 0.58 eV.", "At a charge of +2, its 2 nearest Bi (at first 2.65 to 3.02 Å away) move by up to 0.3 Å outwards and 0.1 Å inwards, its 2 nearest Ag (at first 2.69 to 3.01 Å away) move by up to 0.4 Å outwards, and its 2 nearest Ca (at first 2.87 Å away) move about 0.15 Å outwards. At a charge of 0, its 2 nearest Bi (at first 2.65 to 3.02 Å away) move by 0.1 to 0.4 Å inwards, its 2 nearest Ag (at first 2.69 to 3.01 Å away) move by up to 0.1 Å outwards and 0.9 Å inwards, and its 2 nearest Ca (at first 2.87 Å away) move about 0.1 Å outwards.", "No run was made at a negative charge, since the search stops where PBEsol shows no level of the defect's own for more electrons, so such a state isn't ruled out."]}, "run_times": {"this_property": ["Our DFT code, r²SCAN single point (8 atoms, 4×4×4 k-mesh): 14 s on 4 vCPUs (AMD EPYC).", "Our DFT code, HSE06 single point with band energies (8 atoms, 75 k-points, bands at 7 k-points): 79 s on 16 vCPUs (AMD EPYC).", "Our DFT code, HSE06 single point (8 atoms, 75 k-points): 37 s on 16 vCPUs (AMD EPYC).", "Our DFT code, r²SCAN single point with band energies (8 atoms, 5×5×5 k-mesh, bands at 4 k-points): 10 s on 4 vCPUs (AMD EPYC).", "Our DFT code, r²SCAN DFPT Γ-point phonons, permittivity and Born charges with their ground state (8 atoms, 128 k-points, 9×9×9 k-mesh for the density and further k-points of its own for the field's response): 2.1 min on 16 vCPUs (AMD EPYC).", "Our DFT code, r²SCAN DFPT Γ-point phonons with their ground state (8 atoms, 432 k-points): 50 s on 16 vCPUs (AMD EPYC).", "pydefect, finite-size charge corrections, 9 runs: 2 s each on 4 vCPUs (AMD EPYC), summing to 18 s.", "Its runs, timed or not, include those on the perfect crystal, and the semilocal search for the defect's structures."]}}